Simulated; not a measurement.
{"formula": "WAlB4", "space_group": "Immm", "property": "Bader charges", "method": {"name": "r²SCAN, with Bader's analysis of the density", "program": "our DFT code", "known_error": "In our tests on over 100 crystals, our DFT code's and VASP's mean charges of an element differed by 0.01 e in the median, and by about 0.3 e at most, in perchlorates, where our DFT code's match a calculation with all the electrons."}, "notes": ["A Bader charge is not an oxidation state: in a salt it's usually smaller, and in an alloy it also counts how the atoms share the space.", "Our own script averages the atoms' charges, and gives any maximum of the density on a bond between two like atoms of a non-metal or metalloid to those atoms.", "Electrons between the atoms, as in an electride, count as an atom's unless the density has a maximum there.", "The values leave out spin–orbit coupling."], "values": {"mean_charges_e": {"W": 0.97, "Al": 2.4, "B": -0.84}, "mean_basin_volumes_Å3": {"W": 12.9, "Al": 4.0, "B": 8.6}}, "structure": {"cell": {"a": 2.961, "b": 5.14, "c": 6.747}, "sites": [["W", "2a", 0, 0, 0], ["Al", "2c", 0.5, 0.5, 0], ["B", "8l", 0, 0.3359, 0.2436]], "relaxed_in": "r²SCAN", "starting_structure": "a calculated one from the Open Quantum Materials Database"}, "ground_state": {"method": "r²SCAN", "program": "our DFT code", "energy_above_hull_meV_per_atom": 113, "magnetic_order": "none"}, "run_times": {"this_property": ["Our DFT code, r²SCAN single point with Bader charges (6 atoms, 1,728 k-points): 25 s on 4 vCPUs (Intel Xeon)."]}}